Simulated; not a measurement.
{"formula": "K3AgO2", "space_group": "Pnnm", "property": "spin–orbit splittings at the band edges", "method": {"name": "r²SCAN with spin–orbit coupling", "program": "dft", "known_error": "In our tests on 11 semiconductors with no atom heavier than tellurium, r²SCAN's split-off energies were typically 5% under the measured ones (in Carrier and Wei, arXiv:cond-mat/0403409), while its gaps are usually too narrow, and its spin splittings have had only one test against measurement (Sakano et al., arXiv:1205.3005)."}, "notes": ["The bands, and so the gap, were made self-consistent with spin–orbit coupling, with no atom moved.", "The crystal has an inversion, which with time reversal keeps every level twofold, so no band's spins are split.", "Coordinates of k are in the reciprocal axes of the conventional cell.", "The remaining notes are on the crystal's structure and ground state.", "r²SCAN puts Cu's and Ag's filled d levels too high, so such a compound's gap is typically 0.8 to 1.5 eV too narrow, and can close."], "structure": {"cell": {"a": 5.812, "b": 11.007, "c": 4.161}, "sites": [["K", "2a", 0, 0, 0], ["K", "4g", 0.3765, 0.2439, 0], ["Ag", "2c", 0, 0.5, 0], ["O", "4g", 0.2603, 0.6218, 0]], "relaxed_in": "r²SCAN", "starting_structure": "a calculated one from the Alexandria database"}, "values": {"r²SCAN_gap_without_the_coupling_eV": 2.12, "r²SCAN_gap_with_the_coupling_eV": 2.11, "valence_top_at": "near k = (0.33, 0, 0)", "conduction_bottom_at": "Γ", "valence_spin_splitting_meV": 0, "valence_spin_splitting_coefficient_α_eV_Å": 0, "conduction_spin_splitting_meV": 0, "conduction_spin_splitting_coefficient_α_eV_Å": 0}, "ground_state": {"method": "r²SCAN", "program": "dft", "energy_above_hull_meV_per_atom": 15, "magnetic_order": "none"}, "notes_on_the_results": {"notes": ["Without the coupling, neither edge is a threefold level that lies clear of the other bands, so no split-off energy is given.", "The remaining notes are on the crystal's structure and ground state.", "The crystal lies 15 meV per atom above another structure of this formula, one from the Materials Project in space group P2_12_12_1."]}, "run_times": {"this_property": ["r²SCAN+SOC single point with band energies (12 atoms, 32 k-points, with a search for the band edges over many further k-points): 20 s on 16 vCPUs (Intel Xeon)."]}}